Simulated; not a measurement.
{"property": "capture of carriers at a defect's level", "host": "4H-SiC", "formula": "SiC", "space_group": "P6_3mc", "defect": "a vacancy of Si next to an interstitial F", "symbol": "v_Si–F_i", "level": "(-1/-2)", "lies_on": "the quasi-cubic site of Si", "series": ["Capture at the levels of v_Si–F_i in 4H-SiC", "Capture at the (-1/-2) level of v_Si in 4H-SiC, alone and with a neighbouring defect", "Capture at the (-1/-2) level of F_i in 4H-SiC, alone and with a neighbouring defect"], "method": "Every value is calculated by DFT, and not measured, in our plane-wave PAW DFT code. Each is under its method's name: the screened hybrid HSE06; DD-r²SCAN, which is r²SCAN with a share of 1/ε∞ = 0.151 of unscreened exact exchange; the middle-range hybrid HISS; or plain r²SCAN, whose gap is too narrow. The cell has 160 sites, on r²SCAN's lattice, with a shifted 2×2×2 k-mesh and smooth cutoffs centred on 510 eV (HSE06 and HISS) and 570 eV (DD-r²SCAN and r²SCAN). Each charge's start came from a search of many sites, shapes and spins in r²SCAN and HSE06, on an earlier build. HSE06 relaxed those starts. To find two states that a downhill path joins, one charge's structure is then given the other charge and relaxed. Each method relaxed both states at those spins, and followed each along the line through the minima, with closed shells kept unpolarised. Lower electronic states were searched for at both minima's structures, and not at the other points. The points take a looser SCF tolerance than the default, which moved a test's energy by under 0.2 meV. Where the carrier leaves its orbital on the defect, the difference of the two curves is extended as a straight line. Levels have Kumagai and Oba's correction (Phys. Rev. B 89, 195205), and count from that method's own band edges. The ions beyond the cell are added, as a second vibration that a point charge displaces, to the relaxation energies, Huang–Rhys factors, light, barriers and cross-sections. Cross-sections follow Alkauskas, Yan and Van de Walle (Phys. Rev. B 90, 075202), on each method's anharmonic curves. All take HSE06's electron–phonon coupling with the bands within 26 meV of the edge, uncorrected for the cell's charge, and a point charge's Sommerfeld factor at HSE06's harmonic mean mass. That analysis is by our own code. There is no spin–orbit coupling, dispersion term, vibrational entropy or narrowing of the gap by vibrations.", "lab_check": {"result": "This kind missed most of the marks that were set before it was compared with measurements. Only its levels passed. The figures are HSE06's, mostly for Si, Ge and GaN, and no gate oxide or silicon nitride was checked.", "levels": "Passed in HSE06 and DD-r²SCAN, and missed in the other two. 55 of 57 were found, and missed by 0.13 eV on average (10% of the gap), and by up to 0.67. DD-r²SCAN's missed by 0.13, HISS's by 0.18 and r²SCAN's by 0.28. Differences within a host missed by 0.14 eV, which is 90% of their mean size, though those over 0.2 eV had the right sign in 93% of pairs. The only three in oxides (Ga₂O₃ and ZnO) were all about 0.4 eV too shallow (34 to 71% of their depth). HSE06's gaps of GaN and AlN are 8% too narrow, and the other hybrids' 5 to 16% too wide. Oxides' gaps may be further off.", "relaxation_energies": "Missed. 20 were too large by 0.17 eV on average (53% of the measured mean), as an offset and not a factor, and the other hybrids' were larger still. In GaN about 0.07 eV of that comes from how the measured ones are defined. Changes within a host were good to 28%, and those over 0.1 eV had the right sign in 96% of pairs. Ten phonon energies were 37% too low, largely as they leave out the ions beyond the cell.", "light": "Missed. All 16 energies were too low, by 0.45 eV on average (17%; DD-r²SCAN's missed by 12% and HISS's by 11%) and by up to 1.3 in ZnO, though changes over 0.2 eV within a host all had the right sign. Ten widths in GaN were within 11% on average, but their order was unreliable.", "cross_sections": "Missed badly. 30 of 44 got a value. The 16 that release under three times their relaxation energy were off by a median factor of 10, and by up to 10⁵. The other 14 were off by a median factor of about 6,000, and by up to 10¹⁰ or more, nearly all too low, as were all 7 at attractive centres.", "barriers": "Missed. The cross-sections' own had a value for only 11, which missed by 0.02 eV on average, or as much as their size. Of the 16 classical barriers on the curves, 8 were under 0.1 eV, and the rest were 0.12 to 2.3 eV. So a high barrier or a small cross-section here doesn't show that the real capture is slow."}, "known_error": "A random sample, of 69 levels of 25 defects, was repeated in HSE06 in a cell about twice as large, at one k-point. In gaps over 2 eV the levels moved by 0.3% of the gap on average, the relaxation energies by 1.5% of their mean and the barriers by 5% of theirs. In narrower gaps those were 1.3%, 7% and 27%, the last mostly in a few cases. Cross-sections typically moved under twofold, but at worst by over 10⁵ (in Ge). By the later, fuller set of those repeats, about one in nine distances between the minima, and one in seven Huang–Rhys factors, moved by 10% or more. Searching 26 crossings in all coordinates changed their barriers by about 20% of their mean, and lowered 5 by over 0.1 eV. In a small cell, VASP's HSE06 repeated 172 sums of the two relaxation energies to 0.3% of their mean in the wider gaps, and to 0.5% in the narrower. In one more it ended in another electronic state, and was 55% higher. A barrier that rests on an extended curve is rough. Searching 61 defects again, with three times the random moves, found a lower state at 7 of their 183 stable charges (4%).", "definitions": "Q is the mass-weighted distance along the straight line from the higher charge's minimum (x = 0) to the lower's (x = 1). A charge's relaxation energy is its energy at the other's structure above its own minimum. Its phonon energy is from the cell's curvature along Q about that minimum, and its Huang–Rhys factor counts the phonons in its relaxation. A barrier on the curves is the least classical energy at which the two states meet, with the carrier at its band's edge. Tunnelling or a crossing off the line can make a real activation energy far lower, and a repulsive centre's field adds to it. Marcus's is (released − λ)²/4λ, for the mean relaxation energy λ, where the two are within twofold. A capture is inverted if it releases more than the final charge's relaxation energy. Light's energies are vertical ones, between the level and that band's edge. They're given where they lie in the gap and both charges keep the carrier on the defect, and don't show that it glows. A width is at half height, for a Gaussian. It takes one vibration along the line for all those in the cell, and so is narrower than they would give wherever soft and stiff ones both take part. A cross-section is for direct capture by many phonons alone, into one final structure, and is the coefficient over √(3kT/m), with the density-of-states mass. It leaves out capture through excited or hydrogen-like states, other vibrations, Auger capture and light, so a real one can be far larger. The carrier is taken to be in its band, though many oxides trap holes by themselves. A host's atom between the sites, with an empty site beside it, has sometimes just swung aside by about 1 Å, with its bonds whole. A small v is a vacancy.", "notes_with_values_in_HSE06_unless_they_name_another_method": ["Some of these results are doubtful; see the notes after them."], "band_gap_eV": {"HSE06": 3.14, "DD-r²SCAN": 3.5, "HISS": 3.68, "r²SCAN": 2.61}, "level_above_valence_band_eV": {"HSE06": 2.48, "DD-r²SCAN": 2.64, "HISS": 2.84, "r²SCAN": 2.17}, "distance_between_the_minima_u½Å": {"HSE06": 1.14, "DD-r²SCAN": 1.22, "HISS": 1.23, "r²SCAN": 1.04}, "longest_move_of_an_atom_Å": {"HSE06": 0.19, "DD-r²SCAN": 0.21, "HISS": 0.21, "r²SCAN": 0.18}, "part_of_each_relaxation_energy_from_ions_beyond_the_cell_eV": 0.09, "states": [{"charge": -1, "net_spin_μB": 2, "structure_in_HSE06": "One F lies 0.67 Å from a 4-fold site of Si, with 1 C at 1.42 Å.", "relaxation_energy_eV": {"HSE06": 0.35, "DD-r²SCAN": 0.36, "HISS": 0.48, "r²SCAN": 0.32}, "phonon_energy_meV": {"HSE06": 36, "DD-r²SCAN": 30, "HISS": 48, "r²SCAN": 39}, "Huang_Rhys_factor": {"HSE06": 8.0, "DD-r²SCAN": 9.6, "HISS": 8.8, "r²SCAN": 6.5}}, {"charge": -2, "net_spin_μB": 1, "structure_in_HSE06": "One F lies 0.72 Å from a 4-fold site of Si, with 1 C at 1.40 Å.", "relaxation_energy_eV": {"HSE06": 0.41, "DD-r²SCAN": 0.46, "HISS": 0.5, "r²SCAN": 0.32}, "phonon_energy_meV": {"HSE06": 48, "DD-r²SCAN": 48, "HISS": 49, "r²SCAN": 46}, "Huang_Rhys_factor": {"HSE06": 7.5, "DD-r²SCAN": 8.5, "HISS": 9.1, "r²SCAN": 5.7}}], "electron_capture": {"reaction": "v_Si–F_i(-1) + e⁻ → v_Si–F_i(-2)", "centre": "repulsive", "energy_released_eV": {"HSE06": 0.66, "DD-r²SCAN": 0.86, "HISS": 0.85, "r²SCAN": 0.44}, "barrier_rests_on_an_extended_curve_in": "HSE06, DD-r²SCAN, HISS and r²SCAN", "barrier_on_the_curves_eV": {"HSE06": 0.02, "DD-r²SCAN": 0.05, "HISS": 0.07, "r²SCAN": 0.01}, "Marcus's_barrier_eV": {"HSE06": 0.05, "DD-r²SCAN": 0.13, "HISS": 0.07, "r²SCAN": 0.01}, "emitted_light_eV": {"HSE06": 0.25, "DD-r²SCAN": 0.4, "HISS": 0.35, "r²SCAN": 0.12}, "absorbed_light_that_frees_the_carrier_eV": {"HSE06": 1.01, "DD-r²SCAN": 1.22, "HISS": 1.33, "r²SCAN": 0.75}, "direct_multiphonon_cross_section_at_300_K_cm²": {"HSE06": 2.8e-18, "DD-r²SCAN": 1.8e-18, "HISS": 1.3e-18, "r²SCAN": 3.7e-18}, "its_range_among_the_hybrids_in_decades": 0.3, "in_HSE06": {"coupling_eV_per_u½Å": 0.011, "coupling_taken_at": "v_Si–F_i(-2)", "Sommerfeld_factor_at_300_K": 0.014, "coefficient_at_300_K_cm³_per_s": 5.5e-11, "cross_section_cm²": {"150 K": 6.8e-19, "450 K": 5.3e-18}, "its_activation_energy_near_300_K_eV": 0.05}}, "hole_capture": {"reaction": "v_Si–F_i(-2) + h⁺ → v_Si–F_i(-1)", "centre": "attractive", "energy_released_eV": {"HSE06": 2.48, "DD-r²SCAN": 2.64, "HISS": 2.84, "r²SCAN": 2.17}, "barrier_rests_on_an_extended_curve_in": "HISS", "barrier_on_the_curves_eV": {"HSE06": "over 2.5", "DD-r²SCAN": "over 2.5", "HISS": "over 2.5", "r²SCAN": "over 2.5"}, "Marcus's_barrier_eV": {"HSE06": "over 2.5", "DD-r²SCAN": "over 2.5", "HISS": "over 2.5", "r²SCAN": "over 2.5"}, "emitted_light_eV": {"HSE06": 2.13, "DD-r²SCAN": 2.28, "HISS": 2.36, "r²SCAN": 1.85}, "its_width_at_0_K_eV": {"HSE06": 0.34, "DD-r²SCAN": 0.35, "HISS": 0.35, "r²SCAN": 0.34}, "absorbed_light_that_frees_the_carrier_eV": {"HSE06": 2.89, "DD-r²SCAN": 3.1, "HISS": 3.33, "r²SCAN": 2.49}, "doubts_on_the_cross_section": "In HSE06 the capture releases over three times its relaxation energy, where one vibration gives far too little, and other routes usually take over. An attractive centre often captures much faster through its hydrogen-like states.", "direct_multiphonon_cross_section_at_300_K_cm²": {"HSE06": "under 1e-24", "DD-r²SCAN": "under 1e-24", "HISS": "under 1e-24", "r²SCAN": "under 1e-24"}, "in_HSE06": {"coupling_eV_per_u½Å": 0.02, "coupling_taken_at": "v_Si–F_i(-1)", "Sommerfeld_factor_at_300_K": 27.0}}, "agreement_between_methods": {"the_level_lies": {"in the gap's upper half": "HSE06, DD-r²SCAN, HISS and r²SCAN"}, "the_lower_barrier_on_the_curves_is": {"the electron's": "HSE06, DD-r²SCAN, HISS and r²SCAN"}, "the_electron's_capture_is": {"inverted": "HSE06, DD-r²SCAN, HISS and r²SCAN"}, "the_hole's_capture_is": {"inverted": "HSE06, DD-r²SCAN, HISS and r²SCAN"}, "range_of_λ_among_the_hybrids_as_percent_of_its_mean": 25}, "atoms_in_HSE06": {"orbital_that_takes_the_carrier": "By Löwdin's projections at x = 0.5 and one k-point, which can make like atoms differ, it has 35% on C2 (mostly p) and 33% on C4 (mostly p), and 5% on the half of the atoms that is furthest from the defect.", "bonds_and_near_distances_that_change_most_Å_from_-1_to_-2": ["C2–Si1 1.818 → 1.771", "Si5–C2 1.816 → 1.771", "Si4–C4 1.816 → 1.772", "Si2–C2 1.818 → 1.776", "Si6–C4 1.813 → 1.771", "C4–Si3 1.816 → 1.777"], "columns": "atom | place at x = 0, in Å from the defect's middle | move to x = 1, in Å | moments at x = 0 and 1, in μB | Bader charges likewise", "nearest_atoms": ["F1 | 0.00 0.00 0.00 | -0.01 -0.19 0.02 | 0.08 0.04 | -0.68 -0.68", "C1 | -0.01 -0.01 1.42 | 0.00 -0.02 0.00 | 0.00 0.00 | -1.57 -1.56", "C2 | 1.74 1.01 -1.40 | 0.01 0.00 0.00 | 0.43 0.03 | -2.38 -2.75", "C3 | -0.02 -2.02 -1.40 | 0.00 -0.05 -0.02 | 0.41 0.54 | -2.40 -2.26", "C4 | -1.76 1.00 -1.40 | -0.01 0.00 0.00 | 0.41 0.04 | -2.40 -2.75", "Si1 | 3.06 -0.01 -0.68 | -0.02 0.04 -0.02 | 0.04 0.00 | 2.88 2.88", "Si2 | 1.52 2.66 -0.68 | 0.01 -0.04 -0.03 | 0.04 0.00 | 2.88 2.88", "Si3 | -1.55 2.65 -0.68 | -0.01 -0.03 -0.03 | 0.04 0.01 | 2.88 2.88", "Si4 | -3.09 -0.01 -0.69 | 0.02 0.03 -0.02 | 0.04 0.00 | 2.88 2.88", "Si5 | 1.53 0.88 -3.20 | 0.01 0.01 0.05 | 0.04 0.00 | 2.87 2.87", "Si6 | -1.56 0.88 -3.20 | -0.01 0.01 0.04 | 0.04 0.01 | 2.87 2.87"]}, "curves_in_HSE06": {"columns": "x | Q in u½Å | the cell's energy in eV above its own minimum, of v_Si–F_i(-1) | of v_Si–F_i(-2). Brackets mark a point that the curve leaves out, as one charge's electrons are changing their state there or before it, and a dash one that wasn't obtained.", "points": ["-3.15 | -3.58 | 2.599 | –", "-2.41 | -2.74 | 1.415 | –", "-1.76 | -2.00 | 0.686 | –", "-0.79 | -0.90 | 0.117 | (0.610)", "0.00 | 0.00 | 0.000 | 0.326", "0.25 | 0.28 | 0.014 | 0.189", "0.50 | 0.57 | 0.058 | 0.086", "0.75 | 0.85 | 0.138 | 0.022", "1.00 | 1.14 | 0.258 | 0.000", "1.64 | 1.86 | 0.763 | 0.151", "2.26 | 2.57 | 1.559 | 0.614", "2.87 | 3.27 | 2.668 | 1.413", "3.50 | 3.98 | 4.150 | 2.614"]}, "host_crystal": {"primitive_cell_Å": ["3.0779 0.0000 0.0000", "-1.5390 2.6655 0.0000", "0.0000 0.0000 10.0772"], "supercell_matrix": [[0, 4, 0], [2, -1, -1], [-5, -2, 0]], "nearest_image_Å": 12.3, "means_over_directions_in_r²SCAN": {"optical_permittivity": 6.64, "static_permittivity": 10.0, "mean_longitudinal_optical_phonon_meV": 121}, "masses_of_one_band_and_valley_in_HSE06": {"electron": {"density_of_states": 0.35, "harmonic_mean": 0.34}, "hole": {"density_of_states": 1.6, "harmonic_mean": 0.68}}}, "notes_on_the_results": {"notes_with_values_in_HSE06_unless_they_name_another_method": ["In the search for starts v_Si–F_i(-1) had another spin within 0.1 eV, so its spin is undecided.", "In r²SCAN the carrier changes its orbital on the defect between the minima. The curves keep to one orbital, so barriers beyond that change are less sure."]}, "run_times": ["HSE06 relaxation and search for lower electronic states in our DFT code, 3 runs (160 atoms): 28 to 47 s each on one H100.", "HSE06 in our DFT code: both charges' relaxations, the points of both curves, and the searches for lower electronic states (160 atoms): 324 s on one H100.", "HSE06 relaxation of the perfect supercell, and band edges in the primitive cell, in our DFT code (160 atoms): 17 s on one H200.", "HSE06 electron–phonon couplings with the band edges in our DFT code (160 atoms): 200 s on one H100.", "DD-r²SCAN in our DFT code: both charges' relaxations, the points of both curves, and the searches for lower electronic states (160 atoms): 413 s on one H100.", "DD-r²SCAN relaxation of the perfect supercell, and band edges in the primitive cell, in our DFT code (160 atoms): 17 s on one H200.", "HISS in our DFT code: both charges' relaxations, the points of both curves, and the searches for lower electronic states (160 atoms): 287 s on one H100.", "HISS relaxation of the perfect supercell, and band edges in the primitive cell, in our DFT code (160 atoms): 24 s on one H200.", "r²SCAN in our DFT code: both charges' relaxations, the points of both curves, and the searches for lower electronic states (160 atoms): 1,810 s on 32 vCPUs (AMD EPYC 9755).", "r²SCAN relaxation of the perfect supercell, and band edges in the primitive cell, in our DFT code (160 atoms): 28 s on 32 vCPUs (AMD EPYC)."]}